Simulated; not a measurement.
{"formula": "ScZrPt2", "space_group": "Amm2", "property": "Bader charges", "method": {"name": "r²SCAN, with Bader's analysis of the density", "program": "our DFT code", "known_error": "In our tests on over 100 crystals, our DFT code's and VASP's mean charges of an element differed by 0.01 e in the median, and by about 0.3 e at most, in perchlorates, where our DFT code's match a calculation with all the electrons."}, "notes": ["A Bader charge is not an oxidation state: in a salt it's usually smaller, and in an alloy it also counts how the atoms share the space.", "Our own script averages the atoms' charges, and gives any maximum of the density on a bond between two like atoms of a non-metal or metalloid to those atoms.", "Electrons between the atoms, as in an electride, count as an atom's unless the density has a maximum there.", "The values leave out spin–orbit coupling."], "structure": {"cell": {"a": 4.33, "b": 3.419, "c": 10.18}, "sites": [["Sc", "2a", 0, 0, 0], ["Zr", "2b", 0.5, 0, 0.2828], ["Pt", "2a", 0, 0, 0.7327], ["Pt", "2b", 0.5, 0, 0.5501]], "relaxed_in": "r²SCAN", "starting_structure": "a calculated one from the Alexandria database"}, "values": {"mean_charges_e": {"Sc": 1.68, "Zr": 1.77, "Pt": -1.72}, "mean_basin_volumes_Å3": {"Sc": 10.5, "Zr": 13.6, "Pt": 25.7}}, "ground_state": {"method": "r²SCAN", "program": "our DFT code", "energy_above_hull_meV_per_atom": 21, "magnetic_order": "none"}, "run_times": {"this_property": ["Our DFT code, r²SCAN single point with Bader charges (4 atoms, 3,000 k-points): 43 s on 4 vCPUs (AMD EPYC)."]}}